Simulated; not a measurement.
{"formula": "WOCl4", "space_group": "I4", "property": "infrared spectrum", "method": {"name": "r²SCAN+rVV10, from the harmonic vibrations at Γ and the Born charges, with the response to a field in r²SCAN", "program": "dft", "known_error": "In our tests of r²SCAN on 200 measured infrared and Raman lines of 41 crystals, half of the frequencies were within 1.6% and nine in ten within 7%, soft ones worst, but no intensity was compared with a measurement."}, "notes": ["By symmetry, the optical modes are 3B, seen in Raman spectra alone; and 4A + 4E, seen in both Raman and infrared spectra.", "Only a few kinds of bond are examined in naming a mode's motion, so it may also stretch others.", "The lines are at their harmonic, transverse frequencies. Stability away from Γ wasn't calculated. Intensities are areas, averaged over directions and for a mole of the formula as it's written. A relative one has the largest as 100, and is null where symmetry forbids the line. Brackets give the direction of the field that is absorbed. Only the main shares of the kinetic energy are given.", "The values leave out spin–orbit coupling.", "The remaining notes are on the crystal's structure and ground state.", "The gap of a halide in r²SCAN+rVV10 is typically 25 to 35% too narrow, by our tests."], "caution": "The crystal's structure or ground state is in some doubt; see the notes after the results.", "values": {"infrared_active_lines": 8, "strongest_line_cm-1": 820, "its_intensity_km_per_mol": 1809, "total_intensity_km_per_mol": 2794, "highest_polar_longitudinal_frequency_cm-1": 919, "lines": [{"frequency_cm-1": 85, "symmetry": "A (∥ c)", "relative_intensity": 0, "raman_active": true, "kinetic_energy": "Cl 100%"}, {"frequency_cm-1": 113, "symmetry": "B", "relative_intensity": null, "raman_active": true, "kinetic_energy": "Cl 100%"}, {"frequency_cm-1": 131, "symmetry": "E (⊥ c)", "relative_intensity": 0, "raman_active": true, "kinetic_energy": "Cl 92%"}, {"frequency_cm-1": 145, "symmetry": "E (⊥ c)", "relative_intensity": 3, "raman_active": true, "kinetic_energy": "Cl 85%"}, {"frequency_cm-1": 165, "symmetry": "A (∥ c)", "relative_intensity": 3, "raman_active": true, "kinetic_energy": "Cl 60%, W 39%"}, {"frequency_cm-1": 220, "symmetry": "B", "relative_intensity": null, "raman_active": true, "kinetic_energy": "Cl 100%"}, {"frequency_cm-1": 327, "symmetry": "B", "relative_intensity": null, "raman_active": true, "kinetic_energy": "Cl 100%", "motion": "stretches W–Cl"}, {"frequency_cm-1": 334, "symmetry": "E (⊥ c)", "relative_intensity": 30, "raman_active": true, "kinetic_energy": "O 61%, W 23%, Cl 16%", "motion": "turns WO groups"}, {"frequency_cm-1": 364, "symmetry": "E (⊥ c)", "relative_intensity": 18, "raman_active": true, "kinetic_energy": "Cl 65%, O 30%", "motion": "stretches W–Cl"}, {"frequency_cm-1": 398, "symmetry": "A (∥ c)", "relative_intensity": 0, "raman_active": true, "kinetic_energy": "Cl 99%", "motion": "stretches W–Cl"}, {"frequency_cm-1": 820, "symmetry": "A (∥ c)", "relative_intensity": 100, "raman_active": true, "kinetic_energy": "O 94%", "motion": "stretches W–O"}]}, "structure": {"cell": {"a": 8.429, "c": 3.901}, "sites": [["W", "2a", 0, 0, 0], ["O", "2a", 0, 0, 0.4438], ["Cl", "8c", 0.0705, 0.7396, 0.9256]], "relaxed_in": "r²SCAN+rVV10", "starting_structure": "a measured one from the Crystallography Open Database"}, "ground_state": {"method": "r²SCAN+rVV10", "program": "dft", "energy_above_hull_meV_per_atom": 0, "magnetic_order": "none"}, "notes_on_the_results": {"notes": ["The Born charges, as means over directions and each element's atoms, are 5.99 for W, −2.13 for O and −0.96 for Cl. A line's dipole needn't follow from the mean Born charges, since their principal values run from −5.18 to −0.61 for O and from −2.16 to −0.29 for Cl.", "The remaining notes are on the crystal's structure and ground state.", "Learned potentials relaxed some other structures of this formula and put them higher, and DFT didn't calculate them, so one may still be lower."]}, "run_times": {"this_property": ["r²SCAN+rVV10 finite-difference Γ-point phonons with their ground state (6 atoms, 160 k-points): 23 s on 16 vCPUs (AMD EPYC).", "r²SCAN DFPT permittivity and Born charges with their ground state (6 atoms, 160 k-points, further k-points of its own for the field's response): 6 s on 16 vCPUs (AMD EPYC).", "Together these used 7.7 vCPU-minutes."]}}